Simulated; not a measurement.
{"formula": "TlRhO2", "space_group": "P2_1/m", "property": "spin–orbit splittings at the band edges", "method": {"name": "r²SCAN with spin–orbit coupling", "program": "dft", "known_error": "In our tests on 11 semiconductors with no atom heavier than tellurium, r²SCAN's split-off energies were typically 5% under the measured ones (in Carrier and Wei, arXiv:cond-mat/0403409), while its gaps are usually too narrow, and its spin splittings have had only one test against measurement (Sakano et al., arXiv:1205.3005)."}, "notes": ["The bands, and so the gap, were made self-consistent with spin–orbit coupling, with no atom moved.", "The crystal has an inversion, which with time reversal keeps every level twofold, so no band's spins are split.", "Coordinates of k are in the reciprocal axes of the conventional cell."], "caution": "The crystal's structure or ground state is in some doubt; see the notes after the results.", "values": {"r²SCAN_gap_without_the_coupling_eV": 0.18, "r²SCAN_gap_with_the_coupling_eV": 0.13, "valence_top_at": "near k = (0.29, 0, 0.12)", "conduction_bottom_at": "near k = (0.5, 0.49, −0.49)", "valence_spin_splitting_meV": 0, "valence_spin_splitting_coefficient_α_eV_Å": 0, "conduction_spin_splitting_meV": 0, "conduction_spin_splitting_coefficient_α_eV_Å": 0}, "structure": {"cell": {"a": 5.319, "b": 3.158, "c": 7.104, "beta": 90.9}, "sites": [["Tl", "2e", 0.2467, 0.25, 0.3989], ["Rh", "2e", 0.2469, 0.25, 0.9901], ["O", "2e", 0.5903, 0.25, 0.8614], ["O", "2e", 0.9227, 0.25, 0.1435]], "relaxed_in": "r²SCAN+rVV10", "starting_structure": "a calculated one from the Alexandria database"}, "ground_state": {"method": "r²SCAN+rVV10", "program": "dft", "energy_above_hull_meV_per_atom": 15, "magnetic_order": "none"}, "notes_on_the_results": {"notes": ["Without the coupling, neither edge is a threefold level that lies clear of the other bands, so no split-off energy is given.", "The remaining notes are on the crystal's structure and ground state.", "The crystal's relaxation began in space group P2_1 with 8 atoms in the primitive cell, and ended within 0.03 Å of the higher symmetry of space group P2_1/m.", "In r²SCAN+rVV10, a gap as narrow as this crystal's is often half the real one, or less."]}, "run_times": {"this_property": ["r²SCAN single point, 2 runs (8 atoms): 11 s (90 k-points) and 23 s (320 k-points) on 4 vCPUs (Intel Xeon).", "r²SCAN single point with band energies (8 atoms, 180 k-points, bands at 285 k-points): 4 s on 16 vCPUs (AMD EPYC).", "r²SCAN single point with band energies (8 atoms, 180 k-points, bands at 58 k-points): 21 s on 4 vCPUs (Intel Xeon).", "r²SCAN+SOC single point with band energies (8 atoms, 120 k-points, with a search for the band edges over many further k-points): 11 s on 16 vCPUs (Intel Xeon).", "Together these used 7.7 vCPU-minutes."]}}